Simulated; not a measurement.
{"formula": "SbP4O12", "space_group": "C2/c", "property": "orbital make-up of the electronic states", "method": {"name": "r²SCAN, with Löwdin's projections of the states", "program": "our DFT code", "known_error": "In our tests on 61 crystals, our DFT code and VASP agreed within 0.05 eV on a centre and 1 point on a share nine times in ten, but another choice of orbitals often changes a share by 10 to 60% of itself, and typically moves a centre by 0.1 eV, or by 0.3 for an early metal's d and 0.7 for a metal's p."}, "notes": ["Our DFT code projects the states on free atoms' orbitals, made orthogonal by Löwdin's method, and our own script averages over energy, so counts and shares are approximate.", "A shell's centre is the mean energy of the middle 80% of its filled states, over all its element's atoms, and its marks are the means around their 10% and 90% points. Its count includes its share of the bonds, so a formally empty shell has one too.", "Energies are from the valence-band top, and states are counted down to −12 eV, or −17 for Sb 5s. A shell may have gaps between its marks, so its centre is a mean and needn't be a level. Weight in a distant band can pull a mark far out, and the centre too.", "The shares of the highest filled and the lowest empty state are means over any states that are degenerate with them. Those within 0.3 eV can differ, since a flatter band nearby can outweigh that state.", "The rest of the states lies in shells that aren't named, such as most elements' outer s, or in no orbital, as between the atoms.", "These states are calculated without spin–orbit coupling, which would split Sb 5p.", "The remaining notes are on the crystal's structure and ground state.", "r²SCAN can choose the wrong magnetic order, or give one to a crystal that really has none."], "caution": "Some of these results are doubtful; see the notes after them.", "values": {"filled_shells": {"Sb 5s": {"electrons_per_atom": 1.4, "centre_eV": -7.12, "lower_mark_eV": -11.5, "upper_mark_eV": 0.0}, "Sb 5p": {"electrons_per_atom": 1.2, "centre_eV": -6.89, "lower_mark_eV": -8.4, "upper_mark_eV": -3.6}, "P 3p": {"electrons_per_atom": 1.0, "centre_eV": -6.84, "lower_mark_eV": -10.3, "upper_mark_eV": -3.1}, "O 2p": {"electrons_per_atom": 4.8, "centre_eV": -4.21, "lower_mark_eV": -8.3, "upper_mark_eV": -1.9}}, "shares_within_0.3_eV_of_the_valence_band_top_percent": {"O 2p": 51, "Sb 5s": 36, "P 3p": 3, "Sb 5p": 1, "the rest": 8}, "shares_within_0.3_eV_of_the_conduction_band_bottom_percent": {"O 2p": 46, "Sb 5s": 40, "P 3p": 4, "Sb 5p": 1, "the rest": 9}, "shares_of_the_highest_filled_state_percent": {"O 2p": 52, "Sb 5s": 36, "P 3p": 2, "Sb 5p": 1, "the rest": 9}, "shares_of_the_lowest_empty_state_percent": {"O 2p": 44, "Sb 5s": 40, "P 3p": 6, "Sb 5p": 1, "the rest": 9}}, "structure": {"cell": {"a": 15.633, "b": 7.065, "c": 9.123, "beta": 124.24}, "sites": [["Sb", "4e", 0, 0.1996, 0.25], ["P", "8f", 0.1369, 0.4709, 0.1243], ["P", "8f", 0.1423, 0.1314, 0.6866], ["O", "8f", 0.0586, 0.0478, 0.6968], ["O", "8f", 0.0641, 0.4897, 0.4326], ["O", "8f", 0.1217, 0.3015, 0.2069], ["O", "8f", 0.131, 0.1171, 0.5112], ["O", "8f", 0.1525, 0.3478, 0.742], ["O", "8f", 0.25, 0.451, 0.1609]], "relaxed_in": "r²SCAN", "starting_structure": "a calculated one from the Materials Project"}, "ground_state": {"method": "r²SCAN", "program": "our DFT code", "energy_above_hull_meV_per_atom": 42, "magnetic_order": "antiferromagnetic"}, "notes_on_the_results": {"notes": ["What a shell has below the lowest energy that is counted, as in the 2s bands of N, O and F, is left out, so its count can be short. That limit may run through a band here, so the marks and centres of P 3p may depend on it.", "The remaining notes are on the crystal's structure and ground state.", "Learned potentials relaxed some other structures of this formula and put them higher, and DFT didn't calculate them, so one may still be lower.", "Where a spin is spread over several atoms, as here, the gap in r²SCAN was typically about half of HSE06's in our tests.", "By the formula's charges, its Sb has a partly filled s shell, so in the real crystal those ions may split into two valences, and have no moments. In our tests the lowest forms of BaBiO₃, SrBiO₃ and BiO₂ had two Bi sites and no moments."]}, "run_times": {"this_property": ["Our DFT code, r²SCAN single point with density of states (68 atoms, 48 k-points, 320-point k-mesh for the density of states, spin-polarised): 8.3 min on 16 vCPUs (AMD EPYC)."]}}